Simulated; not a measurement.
{"series": "on several surfaces: HfBr₄ binds at X–H and loses Br as HBr", "what_changes": "the surface", "about": "These values are gathered from the members' own records, and the series may have further members that aren't given here. A pair of members is compared in the methods that have both. The methods disagree on it if two put it in opposite orders, each by more than any stated margin, and it's otherwise too close to tell if one is within that margin. Signs are counted likewise. A percentage is null where the mean size is within the margin. Agreement between methods doesn't show that they're right.", "quantities": [{"quantity": "the barrier from the lowest earlier minimum on the surface to the saddle, in eV"}, {"quantity": "the largest rise on the whole way from the reactants to the products, any desorption included, in eV"}, {"quantity": "the saddle's energy from the gas, in eV"}, {"quantity": "the adsorption energy, in eV", "methods_and_checks": [{"for": ["Si(100)-(2×1), with one H on each dimer atom"], "about": "Plane-wave PAW DFT on slabs in the DFT code, with no zero-point terms. A learned potential proposed the structures, r²SCAN+rVV10 converged them, and any other method is a single point on those. This sort of step hasn't been checked against measurements. Where 17 of our saddles' energies from the gas were set against experiments, mostly for small molecules on silicon and metals, r²SCAN+rVV10 was off by 0.38 eV on average (70% of their mean size), and too low in 16. On the same structures the error was 0.30 eV (55%) in rev-vdW-DF2, 0.28 eV (51%) in RPBE. RPBE has no dispersion term, so can put a state that dispersion binds, as it does a large adsorbed molecule, far too high. The methods' agreement is therefore also counted without it."}, {"for": ["hydroxylated monoclinic HfO₂(-111), with 2.3 terminal OH and 2.3 bridging OH per nm²", "hydroxylated α-Al₂O₃(0001), with 15.3 bridging OH per nm²", "α-cristobalite SiO₂(101) with 4.9 single silanols per nm²", "β-Si₃N₄(0001) with 6.0 NH₂ and 6.0 NH per nm²"], "about": "Plane-wave PAW DFT on slabs in the DFT code, with no zero-point terms. A learned potential proposed the structures, r²SCAN+rVV10 converged them, and any other method is a single point on those. This sort of step missed our check against measurements. Against 4 measured apparent activation energies, of silanes with silica's OH and of water with Al–CH₃, with zero-point terms added, r²SCAN+rVV10 was off by 0.27 eV on average (31% of their mean size), and too low in 2. On the same structures the error was 0.26 eV (30%) in HSE06-D3(BJ), 0.28 eV (33%) in rev-vdW-DF2, 0.48 eV (56%) in RPBE. Of 5 differences over 0.3 eV between those cases, r²SCAN+rVV10 had the right sign in 3, and was off by 0.45 eV (55%) on average. One reference was measured in supercritical CO₂, and one is our slope through two measured rates. No barrier of a metal precursor, or on a nitride, was checked. As a rough test of energies, one molecule's ligand exchanges in r²SCAN+rVV10 released this share of a whole cycle's measured heat, which includes the film's condensation: 72% for Al₂O₃. RPBE has no dispersion term, so can put a state that dispersion binds, as it does a large adsorbed molecule, far too high. The methods' agreement is therefore also counted without it."}], "members": [{"member": "Si(100)-(2×1), with one H on each dimer atom", "r²SCAN+rVV10": -0.46, "HSE06-D3(BJ)": -0.77, "rev-vdW-DF2": -0.43, "RPBE": 0.52, "ωB97M-V": -0.6}, {"member": "hydroxylated monoclinic HfO₂(-111), with 2.3 terminal OH and 2.3 bridging OH per nm²", "note": "Its own record lists a doubt. ", "r²SCAN+rVV10": -2.83, "HSE06-D3(BJ)": -3.19, "rev-vdW-DF2": -2.22, "RPBE": -0.17, "ωB97M-V": -3.07}, {"member": "hydroxylated α-Al₂O₃(0001), with 15.3 bridging OH per nm²", "note": "Its own record lists a doubt.", "r²SCAN+rVV10": -2.73, "HSE06-D3(BJ)": -3.15, "rev-vdW-DF2": -2.41, "RPBE": -0.55, "ωB97M-V": -2.96}, {"member": "α-cristobalite SiO₂(101) with 4.9 single silanols per nm²", "note": "Its own record lists a doubt.", "r²SCAN+rVV10": -1.11, "HSE06-D3(BJ)": -1.22, "rev-vdW-DF2": -0.83, "RPBE": 0.37, "ωB97M-V": -1.19}, {"member": "β-Si₃N₄(0001) with 6.0 NH₂ and 6.0 NH per nm²", "note": "Its own record lists a doubt. A deeper minimum, in which a bond had already parted, isn't counted. Its largest rise ends at a product far above its lowest. ", "r²SCAN+rVV10": -1.23, "HSE06-D3(BJ)": -1.49, "rev-vdW-DF2": -0.99, "RPBE": 0.16, "ωB97M-V": -1.34}], "agreement": {"margin": 0.03, "all methods but RPBE": {"on_each_member's_sign": {"agree": 5, "disagree": 0}, "on_each_pair's_order": {"agree": 9, "disagree": 1}}, "all methods": {"on_each_member's_sign": {"agree": 2, "disagree": 3}, "on_each_pair's_order": {"agree": 9, "disagree": 1}}, "HSE06-D3(BJ) against r²SCAN+rVV10": {"on_each_member's_sign": {"agree": 5, "disagree": 0}, "on_each_pair's_order": {"agree": 10, "disagree": 0}, "mean_difference": -0.292, "mean_absolute_difference_as_percent_of_the_mean_size": 17.5, "mean_absolute_difference_in_changes_between_members_as_percent_of_their_mean_size": 11.3}, "rev-vdW-DF2 against r²SCAN+rVV10": {"on_each_member's_sign": {"agree": 5, "disagree": 0}, "on_each_pair's_order": {"agree": 9, "disagree": 1}, "mean_difference": 0.296, "mean_absolute_difference_as_percent_of_the_mean_size": 17.7, "mean_absolute_difference_in_changes_between_members_as_percent_of_their_mean_size": 19.5}, "ωB97M-V against r²SCAN+rVV10": {"on_each_member's_sign": {"agree": 5, "disagree": 0}, "on_each_pair's_order": {"agree": 10, "disagree": 0}, "mean_difference": -0.16, "mean_absolute_difference_as_percent_of_the_mean_size": 9.6, "mean_absolute_difference_in_changes_between_members_as_percent_of_their_mean_size": 6.9}, "RPBE against r²SCAN+rVV10": {"on_each_member's_sign": {"agree": 2, "disagree": 3}, "on_each_pair's_order": {"agree": 9, "disagree": 1}, "mean_difference": 1.74, "mean_absolute_difference_as_percent_of_the_mean_size": 103.9, "mean_absolute_difference_in_changes_between_members_as_percent_of_their_mean_size": 65.3}}}, {"quantity": "the reaction energy, in eV", "methods_and_checks": [{"for": ["Si(100)-(2×1), with one H on each dimer atom"], "about": "Plane-wave PAW DFT on slabs in the DFT code, with no zero-point terms. A learned potential proposed the structures, r²SCAN+rVV10 converged them, and any other method is a single point on those. This sort of step hasn't been checked against measurements. Where 17 of our saddles' energies from the gas were set against experiments, mostly for small molecules on silicon and metals, r²SCAN+rVV10 was off by 0.38 eV on average (70% of their mean size), and too low in 16. On the same structures the error was 0.30 eV (55%) in rev-vdW-DF2, 0.28 eV (51%) in RPBE. RPBE has no dispersion term, so can put a state that dispersion binds, as it does a large adsorbed molecule, far too high. The methods' agreement is therefore also counted without it."}, {"for": ["hydroxylated monoclinic HfO₂(-111), with 2.3 terminal OH and 2.3 bridging OH per nm²", "hydroxylated α-Al₂O₃(0001), with 15.3 bridging OH per nm²", "α-cristobalite SiO₂(101) with 4.9 single silanols per nm²", "β-Si₃N₄(0001) with 6.0 NH₂ and 6.0 NH per nm²"], "about": "Plane-wave PAW DFT on slabs in the DFT code, with no zero-point terms. A learned potential proposed the structures, r²SCAN+rVV10 converged them, and any other method is a single point on those. This sort of step missed our check against measurements. Against 4 measured apparent activation energies, of silanes with silica's OH and of water with Al–CH₃, with zero-point terms added, r²SCAN+rVV10 was off by 0.27 eV on average (31% of their mean size), and too low in 2. On the same structures the error was 0.26 eV (30%) in HSE06-D3(BJ), 0.28 eV (33%) in rev-vdW-DF2, 0.48 eV (56%) in RPBE. Of 5 differences over 0.3 eV between those cases, r²SCAN+rVV10 had the right sign in 3, and was off by 0.45 eV (55%) on average. One reference was measured in supercritical CO₂, and one is our slope through two measured rates. No barrier of a metal precursor, or on a nitride, was checked. As a rough test of energies, one molecule's ligand exchanges in r²SCAN+rVV10 released this share of a whole cycle's measured heat, which includes the film's condensation: 72% for Al₂O₃. RPBE has no dispersion term, so can put a state that dispersion binds, as it does a large adsorbed molecule, far too high. The methods' agreement is therefore also counted without it."}], "members": [{"member": "Si(100)-(2×1), with one H on each dimer atom", "r²SCAN+rVV10": 1.41, "HSE06-D3(BJ)": 1.05, "rev-vdW-DF2": 1.32, "RPBE": 1.86, "ωB97M-V": 1.33}, {"member": "hydroxylated monoclinic HfO₂(-111), with 2.3 terminal OH and 2.3 bridging OH per nm²", "note": "Its own record lists a doubt. ", "r²SCAN+rVV10": -1.89, "HSE06-D3(BJ)": -2.18, "rev-vdW-DF2": -1.49, "RPBE": -0.11, "ωB97M-V": -2.09}, {"member": "hydroxylated α-Al₂O₃(0001), with 15.3 bridging OH per nm²", "note": "Its own record lists a doubt.", "r²SCAN+rVV10": -1.93, "HSE06-D3(BJ)": -2.26, "rev-vdW-DF2": -1.72, "RPBE": -0.57, "ωB97M-V": -2.15}, {"member": "α-cristobalite SiO₂(101) with 4.9 single silanols per nm²", "note": "Its own record lists a doubt. In RPBE another of its products lies lower.", "r²SCAN+rVV10": -0.63, "HSE06-D3(BJ)": -0.74, "rev-vdW-DF2": -0.49, "RPBE": 0.23, "ωB97M-V": -0.75}, {"member": "β-Si₃N₄(0001) with 6.0 NH₂ and 6.0 NH per nm²", "note": "Its own record lists a doubt. A deeper minimum, in which a bond had already parted, isn't counted. Its largest rise ends at a product far above its lowest. ", "r²SCAN+rVV10": -0.79, "HSE06-D3(BJ)": -1.19, "rev-vdW-DF2": -0.6, "RPBE": 0.62, "ωB97M-V": -1.03}], "agreement": {"margin": 0.03, "all methods but RPBE": {"on_each_member's_sign": {"agree": 5, "disagree": 0}, "on_each_pair's_order": {"agree": 10, "disagree": 0}}, "all methods": {"on_each_member's_sign": {"agree": 3, "disagree": 2}, "on_each_pair's_order": {"agree": 9, "disagree": 1}}, "HSE06-D3(BJ) against r²SCAN+rVV10": {"on_each_member's_sign": {"agree": 5, "disagree": 0}, "on_each_pair's_order": {"agree": 10, "disagree": 0}, "mean_difference": -0.298, "mean_absolute_difference_as_percent_of_the_mean_size": 22.4, "mean_absolute_difference_in_changes_between_members_as_percent_of_their_mean_size": 8.2}, "rev-vdW-DF2 against r²SCAN+rVV10": {"on_each_member's_sign": {"agree": 5, "disagree": 0}, "on_each_pair's_order": {"agree": 10, "disagree": 0}, "mean_difference": 0.17, "mean_absolute_difference_as_percent_of_the_mean_size": 15.5, "mean_absolute_difference_in_changes_between_members_as_percent_of_their_mean_size": 13.2}, "ωB97M-V against r²SCAN+rVV10": {"on_each_member's_sign": {"agree": 5, "disagree": 0}, "on_each_pair's_order": {"agree": 10, "disagree": 0}, "mean_difference": -0.172, "mean_absolute_difference_as_percent_of_the_mean_size": 12.9, "mean_absolute_difference_in_changes_between_members_as_percent_of_their_mean_size": 5.3}, "RPBE against r²SCAN+rVV10": {"on_each_member's_sign": {"agree": 3, "disagree": 2}, "on_each_pair's_order": {"agree": 9, "disagree": 1}, "mean_difference": 1.17, "mean_absolute_difference_as_percent_of_the_mean_size": 88.1, "mean_absolute_difference_in_changes_between_members_as_percent_of_their_mean_size": 40.4}}}]}